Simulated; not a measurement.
{"formula": "AuICl4", "space_group": "C2/c", "property": "Mössbauer parameters", "of": {"nucleus": "197Au"}, "method": {"name": "r²SCAN+rVV10", "program": "dft", "known_error": "Those of linear gold(I) were 11 to 38% too small, and those of square-planar gold(III) up to 1.9 mm/s off, most of all where the measured one is near zero."}, "notes": ["Spin–orbit coupling is left out, which can move the gradients at and beside Au and I. In our tests it moved some heavy elements' by next to nothing, and Bi's in Bi₂Se₃ by over half."], "caution": "The crystal's structure or ground state is in some doubt; see the notes after the results.", "values": {"sites": {"Au": {"isomer_shift_mm_per_s": null, "quadrupole_splitting_mm_per_s": -0.4, "Vzz_1e21_V_per_m2": -3.72, "asymmetry": 0.16, "Vzz_axis": "at 86° to its shortest bond (to Cl)"}}}, "structure": {"cell": {"a": 7.72, "b": 13.245, "c": 7.225, "beta": 87.83}, "sites": [["Au", "4e", 0, 0.0342, 0.25], ["I", "4e", 0, 0.6435, 0.25], ["Cl", "8f", 0.1927, 0.085, 0.8406], ["Cl", "8f", 0.1813, 0.1636, 0.3494]], "relaxed_in": "r²SCAN+rVV10", "starting_structure": "a calculated one from the Alexandria database"}, "ground_state": {"method": "r²SCAN+rVV10", "program": "dft", "energy_above_hull_meV_per_atom": 24, "magnetic_order": "none"}, "notes_on_the_results": {"notes": ["The parameters are for atoms at rest. Velocities are for the γ ray of 77.3 keV. The splitting has the sign of eQVzz, for the ground level's tabulated quadrupole moment Q of +547 mb (Stone, IAEA, INDC(NDS)-0833, 2021).", "At Au the isomer shift comes out as +0.25 mm/s.", "By Löwdin's projections in the DFT code, Au's d orbitals hold 9.26 electrons, and dxy + dx²−y² − (dxz + dyz)/2 − dz² is −0.57, with z along the axis of Vzz. These counts move charge from anions to cations, so they compare only between sites with like neighbours, and to about 0.03 electron. A positive imbalance makes Vzz more positive, but uneven p orbitals, which aren't counted, often outweigh it.", "The isomer shift is against a source in Pt, from the density at the nucleus by a straight line that is fitted to the measured shifts of 12 sites. It misses those by nearly a fifth of their range, so the shift isn't given as a value.", "The remaining notes are on the crystal's structure and ground state.", "In our tests on compounds of Rh, Ir, Pd, Pt or Au with oxygen or a halogen, so narrow a gap in r²SCAN+rVV10 was typically 45 to 65% narrower than HSE06's, which may itself be too wide."]}, "run_times": {"this_property": ["r²SCAN+rVV10 single point with electric field gradients (12 atoms, 5×5×5 k-mesh): 14 s on 4 vCPUs (Intel Xeon).", "r²SCAN+rVV10 single point (12 atoms, 5×5×5 k-mesh): 19 s on 16 vCPUs (Intel Xeon).", "Together these used 6.0 vCPU-minutes."]}}